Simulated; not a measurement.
{"step": "Mo(CO)6* + O* → Mo(CO)5* + CO2*", "covered_by": "O*, 18 in the cell, or 10.8 a nm²", "face": "Mo(321)", "about": "Part of a network of reactions for the thermal atomic layer deposition of Mo on itself. The slab was cut from the crystal at rev-vdW-DF2's lattice (a = 3.149 Å), and is 8.2 Å thick, with its lowest 45% of atoms held. It has narrow (110) terraces, between close-packed steps. In rev-vdW-DF2's tests of this slab with Cl, CO and an adatom, a finer k-mesh than the energies' moved an energy of adsorption by up to 0.02 eV (0.9%), a wider cell (where the site was the same) by 0.010 eV (0.5%), and more held layers by 0.007 eV (0.4%), where the percentages are of those energies' mean size.", "method": "Plane-wave PAW DFT in our DFT code. rev-vdW-DF2 made the structures and vibrations, from starts that learned potentials proposed, and r²SCAN+rVV10, optB88-vdW and RPBE are single points on those structures. optB88-vdW is close kin to rev-vdW-DF2, so their agreement shows little. RPBE has no dispersion, so it binds large fragments too weakly, to the slab and to each other. A star marks what is adsorbed. Energies are electronic, with no zero-point energy unless they say so. PET-MAD ran with D3 dispersion. The slab is Mo99, with its lowest 45 atoms held, in a cell of 1.67 nm² by 27.5 Å, with a dipole correction. Its k-mesh is 2×2 shifted for structures and 2×2 shifted for energies, which are extrapolated from a Gaussian smearing of 0.2 eV. Each energy had a search for lower electronic states. rev-vdW-DF2's also tested for a magnet, and the other methods have spin only where it found one. In a bond or a structure the slab's atoms are marked (s) and the layer's (l), and z is from the slab's highest atom under the layer alone. Atoms count as bonded within 1.22 times the sum of their covalent radii plus 0.1 Å, and hollows of different stacking aren't told apart. Wavenumbers are with the slab held still, so by the reduced mass the stretch of a bond to one of its atoms is too low, by up to about half where that atom is much the lighter. The layer is held still too, so the stretch of a heavy atom's bond to one of its light atoms can be several times too low. The layer's copies are spectators, and whatever the equation names is added to them. Every structure has that same count, which stay whole on the slab but are arranged anew, and its energy is taken against the layer alone, as its own search arranged it, which needn't be the lowest way. What is added can squeeze the spectators into the rest of a small cell, which can cost more than on a wide face at this coverage. Only a metal atom that is added, bare or in a complex, may bond to spectators, and not if one of its ligands is their like. Any other bond to one counts as another species, and so as another step. Whether such a layer would form, or last at a process's temperature, isn't tested here. Each reactant and product is at its lowest found, in a cell of its own with the whole layer. But Mo(CO)6* was sought by landing the free molecule, so a lower form may lie behind a barrier. A path may pass through such a form, and the values still count from the given one.", "the_layer_alone_in_rev-vdW-DF2": {"copies_by_their_bonds": {"O to 3 Mo": 18}}, "search": "The learned potential PET-MAD began 18 scans and 40 guesses with the bonds half made, tried tops in 96 further arrangements of the spectators, and refined the lowest. DFT tried 1 of its lowest paths, and a lower one may exist. Moves between sites, of the spectators too, are taken to be faster than the step.", "known_errors": ["Against 15 barriers of small molecules on Ru, Rh, Ir and NiAl, derived from measurements (three are those of functionals that match molecular beams, one of them RPBE), the mean absolute error was 0.41 eV (46% of the mean size) in rev-vdW-DF2, 0.50 (55%) in r²SCAN+rVV10, 0.35 (39%) in optB88-vdW and 0.16 (18%) in RPBE. On average rev-vdW-DF2 put the 7 from the gas 0.56 eV (77%) too low, the 5 splittings on the surface 0.29 eV (31%) too low and the 3 recombinations 0.28 eV (22%) too high. In rev-vdW-DF2, 29 differences between them of over 0.2 eV (0.87 on average) were 58% off, and 86% had the right sign. So rev-vdW-DF2 missed our pass mark (0.2 eV and 25%, with differences under 50% off and 85% right in sign). RPBE met it. Trends between faces are barely tested. No measured case had a halogen, a precursor or a large ligand, or was on Mo or a silicide.", "In all 26 whole reactions that were checked against tabulated enthalpies (of metal halides, carbonyls and RuO₄), all four methods put the way from the gaseous precursor to the film too far uphill, by a mean 1.6 to 1.9 eV a molecule (47% to 57% of the mean size). Their spread doesn't show this error, and how it's shared among the steps is unknown.", "That check is of clean faces. Among spectators only two values were checked, water's binding among O on Ru and CO's barrier to burning among O on Rh (with 0.44 of a layer, against the measured 0.5), and the mean absolute error was 0.18 eV (20% of the mean size) in rev-vdW-DF2, 0.33 (37%) in r²SCAN+rVV10, 0.18 (21%) in optB88-vdW and 0.27 (30%) in RPBE. These are too few for a pass.", "A lower arrangement may exist. A fragment that is no step's reactant has seldom had such a start.", "Of 161 random states and tops on covered faces, a search twice as long from another seed found one lower by over 0.1 eV for 29 (18%), by 1.12 eV at most, and only a higher one for 25. It found one for 1 of the 2 that had none.", "In 14 random cases with no spin in the narrower cells, VASP's r²SCAN+rVV10 gave the saddles' heights over their two ends within 0.008 eV of this program's on average (1.0% of their mean size), and 0.04 eV at worst."], "outcome": "The top is a saddle that was converged on DFT's forces, with a negative curvature along its mode. DFT relaxations from its two sides gave the structures before and after it. Those could stop at 0.05 eV/Å, so either may be a shelf and no true minimum.", "top_above_the_reactants_eV": {"covered": {"rev-vdW-DF2": 3.57, "r²SCAN+rVV10": 3.36, "optB88-vdW": 3.96, "RPBE": 4.87, "range": "1.51 eV, 38% of their mean size (0.60 eV without RPBE)"}, "clean": {"optB88-vdW": 2.17, "RPBE": 2.27}}, "rise_of_the_top_from_the_clean_face_eV": {"r²SCAN+rVV10": 7.08, "optB88-vdW": 6.65, "RPBE": 6.11, "signs": "agree"}, "rates": {"about": "By transition-state theory, at kT/h over the highest in free energy of the top and the two sides, with no tunnelling, diffusion or count of equivalent paths. Where two fragments meet, a constant is per site, and is to be multiplied by both coverages. The adsorbate's atoms vibrate harmonically on a rigid slab, with imaginary modes and those under 50 cm⁻¹ raised to that, which understates the entropy of what is loosely bound. They leave out the layer's own vibrations and the entropy of its arrangements. The products apart have no energy here, so no rise to them is counted.", "°C": [200, 300, 400], "forward": {"rev-vdW-DF2_zero_point_change_to_the_top_eV": -0.02, "rev-vdW-DF2_prefactor_over_the_top_at_300_°C_per_s": "1.5e+11", "log10_rate_constant_per_s": {"rev-vdW-DF2": [-26.7, -20.1, -15.4], "r²SCAN+rVV10": [-24.3, -18.2, -13.8], "optB88-vdW": [-30.8, -23.5, -18.3], "RPBE": [-40.5, -31.5, -25.1], "range": [16.2, 13.3, 11.3], "range_without_RPBE": [6.5, 5.3, 4.5]}}}, "in_rev-vdW-DF2": {"apart": {"Mo(CO)6*": "no bond to the slab", "O*": "O to 3 Mo"}, "along_the_path": {"before": {"eV_against_the_top_on_the_structures_mesh": -1.69, "parting_Mo1–C2_Å": 2.08, "forming_C2–O14_Å": 2.61, "bonded": "Mo to 2 Mo; C to 3 Mo; O to 3 Mo; O to 2 Mo"}, "top": {"eV_against_the_top_on_the_structures_mesh": 0.0, "parting_Mo1–C2_Å": 2.74, "forming_C2–O14_Å": 1.22, "bonded": "Mo to 2 Mo; C to 3 Mo; O to 3 Mo; O to 1 Mo"}, "after": {"eV_against_the_top_on_the_structures_mesh": -0.08, "parting_Mo1–C2_Å": 3.32, "forming_C2–O14_Å": 1.19, "bonded": "Mo to 2 Mo; C to 3 Mo; O to 3 Mo"}}, "at_the_top": {"bonds_to_the_slab_Å": {"Mo1–Mo(s)": [3.02, 3.06], "C4–Mo(s)": [2.09, 2.12, 2.22], "O5–Mo(s)": [2.1, 2.2, 2.2], "O14–Mo(s)": [2.51]}, "own_bonds_Å": {"C2–O3": 1.16, "Mo1–C4": 2.25, "C4–O5": 1.42, "Mo1–C6": 1.96, "C6–O7": 1.16, "Mo1–C8": 2.08, "C8–O9": 1.15, "Mo1–C10": 2.05, "C10–O11": 1.15, "Mo1–C12": 2.02, "C12–O13": 1.15, "Mo1–O14": 2.5, "C2–O14": 1.22}, "bader_charge_e": -1.46, "bader_charges_e": {"Mo1": 1.26, "C2": 2.03, "O3": -1.02, "C4": -0.5, "O5": -1.07, "C6": 0.79, "O7": -1.11, "C8": 0.91, "O9": -1.08, "C10": 0.83, "O11": -1.08, "C12": 0.84, "O13": -1.09, "O14": -1.17}, "work_function_eV": {"the_layer_alone": 5.27, "with_it": 5.34}, "wavenumbers_cm-1": "160i 33 39 45 48 70 77 85 90 92 95 106 115 129 142 213 329 352 363 367 376 377 407 414 429 475 489 498 508 515 520 526 558 561 587 850 1172 1928 1978 1986 2043 2186", "to_the_nearest_spectators_Å": ["O5–O(l) 2.66", "C10–O(l) 2.81", "O11–O(l) 2.92"], "structure_Å": "Mo1 0.00 0.00 2.49; C2 -1.48 -2.23 3.07; O3 -1.31 -3.07 3.85; C4 -0.51 0.62 0.39; O5 -1.13 1.87 0.13; C6 1.57 1.15 2.69; O7 2.50 1.83 2.85; C8 -1.21 1.62 2.97; O9 -1.80 2.53 3.34; C10 1.30 -1.58 2.51; O11 2.05 -2.43 2.73; C12 0.09 -0.27 4.50; O13 0.17 -0.39 5.64; O14 -1.94 -1.54 2.18; Mo(s) 1.45 0.10 -0.15; Mo(s) -0.86 -1.42 -0.07; Mo(s) -0.85 0.82 -1.79; Mo(s) -2.87 2.30 -0.96; Mo(s) -0.36 3.66 -0.91; O(l) -3.24 3.37 0.75; O(l) 3.17 -0.42 0.75; O(l) 2.83 -3.19 0.02"}}, "notes": ["Mo(CO)6* is bound differently on the clean face (Mo to 5 Mo; C to 3 Mo (×2); O to 2 Mo (×3); C to 4 Mo; C to 2 Mo), so the two faces' values are of unlike states.", "Some of the clean face's values are from a cell of another width."], "doubts": ["Some of these results are doubtful; see the notes after them."], "notes_on_the_results": {"doubts": ["In rev-vdW-DF2 1 of 5 starts of Mo(CO)6* didn't stay as they were. The lowest of those became Mo(CO)5* + CO*, 0.87 eV above the given state, which may be short-lived.", "In rev-vdW-DF2 2 of 4 starts of Mo(CO)6* on the clean face didn't stay as they were. The lowest of those became Mo(CO)4* + 2 CO*, 1.09 eV below the given state, which may be short-lived."]}, "run_times": ["a search for a fragment's layers with the learned potential PET-MAD (139 atoms): 3,742 s on 16 vCPUs (AMD EPYC).", "anneals by molecular dynamics, and relaxations with a learned potential, and not DFT (117 atoms): 138 s on one shared H100.", "relaxations with a learned potential, and not DFT (117 atoms): 1 s on one shared H100.", "rev-vdW-DF2 relaxation of a slab in our DFT code, 4 runs (117 atoms): 170 to 453 s each on 16 vCPUs (AMD EPYC, Intel Xeon).", "rev-vdW-DF2 single point on a slab in our DFT code, with a search for lower electronic states, 4 runs (117 to 131 atoms): 123 to 1,498 s each on 16 vCPUs (AMD EPYC, Intel Xeon).", "a search for a fragment's poses with the learned potential PET-MAD (112 atoms): 2,072 s on 16 vCPUs (Intel Xeon).", "a search for a step's saddles with the learned potential PET-MAD, 2 runs (113 to 131 atoms): 3,807 to 4,091 s each on 16 vCPUs (AMD EPYC).", "a search for a fragment's poses among spectators with the learned potential PET-MAD (130 atoms): 1,388 s on 16 vCPUs (AMD EPYC).", "rev-vdW-DF2 search for a saddle and its ends in our DFT code, with the learned potential PET-MAD choosing the steps (131 atoms): 3,480 s on 16 vCPUs (Intel Xeon).", "r²SCAN+rVV10 single point on a slab in our DFT code, with a search for lower electronic states, 2 runs (117 to 131 atoms): 518 to 620 s each on 16 vCPUs (AMD EPYC, Intel Xeon).", "optB88-vdW single point on a slab in our DFT code, with a search for lower electronic states, 2 runs (117 to 131 atoms): 109 to 121 s each on 16 vCPUs (AMD EPYC, Intel Xeon).", "RPBE single point on a slab in our DFT code, with a search for lower electronic states, 2 runs (117 to 131 atoms): 69 to 79 s each on 16 vCPUs (AMD EPYC, Intel Xeon).", "rev-vdW-DF2 force constants of an adsorbate by finite differences in our DFT code, 3 runs (131 atoms): 978 to 2,635 s each on 16 vCPUs (AMD EPYC, Intel Xeon)."]}